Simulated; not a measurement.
{"formula": "MgMoRh6", "space_group": "P4/mmm", "property": "relaxed structure and formation energy", "method": {"name": "r²SCAN", "program": "dft", "known_error": "On alloys and other crystals with few anions or none in our tests, it missed measured formation enthalpies by 0.05 eV per atom and volumes by 1.5% on average. Its competing phases and elements may have used any of our builds. Put on one zero, their energies agreed within 0.13 meV per atom in nine of ten, but about one magnetic run in fifty ended in another state."}, "notes": ["A learned potential took the relaxation's first steps, and DFT finished it. No distortion of lower symmetry was looked for, except any that an order of spins or orbitals brings, so the crystal may be unstable against one.", "The hull is built from a list of measured and predicted phases of these elements, in the same method. Most of those were relaxed by a learned potential and then loosely by DFT, which in a few left the potential's cell as it was.", "In our tests the cohesive energies of 22 transition metals missed by 0.4 eV per atom on average, and a compound carries its elements' errors in proportion.", "The states at the Fermi level are averaged over about 0.1 eV.", "A label such as Rh1 counts that element's sites, in the structure's order.", "The formation energy is relative to hcp Mg, bcc Mo and fcc Rh."], "caution": "Some of these results are doubtful; see the notes after them.", "structure": {"cell": {"a": 3.842, "c": 7.664}, "sites": [["Mg", "1a", 0, 0, 0], ["Mo", "1b", 0, 0, 0.5], ["Rh", "1c", 0.5, 0.5, 0], ["Rh", "1d", 0.5, 0.5, 0.5], ["Rh", "4i", 0, 0.5, 0.2579]], "relaxed_in": "r²SCAN", "before_relaxation": {"source": "a calculated one from the Alexandria database", "space_group": "P4/mmm", "cell": {"a": 3.876, "c": 7.748}, "sites": [["Mg", "1a", 0, 0, 0], ["Mo", "1b", 0, 0, 0.5], ["Rh", "1c", 0.5, 0.5, 0], ["Rh", "1d", 0.5, 0.5, 0.5], ["Rh", "4i", 0, 0.5, 0.2574]]}}, "values": {"formation_energy_eV_per_atom": -0.258, "energy_above_hull_meV_per_atom": 24, "cohesive_energy_eV_per_atom": 5.26, "band_gap_eV": 0.0, "states_at_fermi_level_per_eV_per_atom": 1.03, "unenhanced_sommerfeld_coefficient_mJ_per_K2_per_mol_of_atoms": 2.44, "density_g_per_cm3": 10.83, "volume_Å3_per_atom": 14.14, "magnetic_order": "none", "dimensions_of_bonding": 3, "is_polar": false, "nearest_neighbours_Å": {"Mo–Rh": 2.67, "Rh–Rh": 2.67, "Mg–Rh": 2.72}, "neighbours": {"Mg": "12 Rh (4 at 2.72 and 8 at 2.76 Å) [cuboctahedron]", "Mo": "12 Rh (8 at 2.67 and 4 at 2.72 Å) [cuboctahedron]", "Rh1": "4 Mg at 2.72 Å and 8 Rh at 2.76 Å [cuboctahedron]", "Rh2": "8 Rh at 2.67 Å and 4 Mo at 2.72 Å [cuboctahedron]", "Rh3": "2 Mo at 2.67 Å, 8 Rh (2 at 2.67, 4 at 2.72 and 2 at 2.76 Å) and 2 Mg at 2.76 Å [cuboctahedron]"}, "shortest_distances_of_other_pairs_Å": {"Mg–Mo": 3.83, "Mg–Mg": 3.84, "Mo–Mo": 3.84}, "lowest_mixture_of_other_formulas": [{"formula": "MgRh3", "space_group": "Imm2", "share_of_atoms": 0.5, "formation_energy_eV_per_atom": -0.267, "structure_is_from": "the Materials Project"}, {"formula": "MoRh3", "space_group": "P6_3/mmc", "share_of_atoms": 0.5, "formation_energy_eV_per_atom": -0.262, "structure_is_from": "the Materials Project"}], "energy_above_that_mixture_meV_per_atom": 6}, "notes_on_the_results": {"notes": ["The crystal lies 24 meV per atom above another structure of this formula, one built by analogy with a form of ScMoRh₆, in space group P4/mmm too but with its atoms arranged differently. That structure has a formation energy of −0.281 eV per atom and 14.1 Å³ per atom, and is listed with 8 atoms in its primitive cell. On its own mesh of k-points, that structure's gap is zero in r²SCAN.", "No lower state came from starting with parallel or opposed spins."]}, "run_times": {"relaxation_and_ground_state": ["The learned potential PET-MAD, first guess at the structure, which DFT may not use (8 atoms): 15 s on 4 vCPUs (AMD EPYC).", "r²SCAN single point, 18 runs: from 4 s (8 atoms, 300 k-points, light settings) to 24 s (16 atoms, 150 k-points, spin-polarised, light settings) on 4 vCPUs, summing to 3.5 min.", "r²SCAN single point (16 atoms, 192 k-points, spin-polarised, light settings): 9 s on 16 vCPUs (AMD EPYC).", "r²SCAN relaxation (8 atoms, 384 k-points, 6 steps): 16 s on 4 vCPUs (Intel Xeon).", "r²SCAN single point with band energies (8 atoms, 384 k-points, bands at 175 k-points): 14 s on 4 vCPUs (Intel Xeon).", "Together these used 20 vCPU-minutes."]}}